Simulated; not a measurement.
{"formula": "FeOF", "space_group": "Pmc2_1", "property": "band gap and magnetic moments under pressure", "method": {"name": "r²SCAN+U (U = 2.5 eV on Fe), from cells of slightly less and more volume with the shape and atoms relaxed, at 0 K", "program": "dft", "known_error": "In our tests of r²SCAN on nine mostly stiff crystals without moments, the gap's dE/d ln V was on average 1.0 eV from the measured one and its dE/dP 7 meV per GPa, though a soft crystal's error per GPa can be many times that, and those tests say nothing of a magnet's slopes."}, "notes": ["The remaining notes are on the crystal's structure and ground state.", "In our tests on oxides, the gap in r²SCAN with a U missed measured ones by 0.5 eV on average, and was about as often too wide as too narrow.", "r²SCAN+U can choose the wrong magnetic order, or give one to a crystal that really has none."], "caution": "Some of these results are doubtful; see the notes after them.", "values": {"gap_slope_with_pressure_meV_per_GPa": -0.6, "gap_slope_with_log_volume_eV": 0.09, "least_direct_gap_slope_with_log_volume_eV": -0.33, "log_moment_slope_with_log_volume": 0.11, "hydrostatic_bulk_modulus_GPa": 146}, "structure": {"cell": {"a": 3.041, "b": 6.584, "c": 6.584}, "sites": [["Fe", "2a", 0, 0.2271, 0], ["Fe", "2b", 0.5, 0.2363, 0.4586], ["O", "2a", 0, 0.2605, 0.2834], ["O", "2b", 0.5, 0.0492, 0.9812], ["F", "2a", 0, 0.2625, 0.6806], ["F", "2b", 0.5, 0.4458, 0.9796]], "relaxed_in": "r²SCAN+U (U = 2.5 eV on Fe)", "starting_structure": "a calculated one from the Materials Project"}, "ground_state": {"method": "r²SCAN+U", "program": "dft", "energy_above_hull_meV_per_atom": 4, "band_gap_eV": 2.71, "magnetic_order": "ferrimagnetic"}, "notes_on_the_results": {"notes": ["With 2% less and more volume (steps of 0.02 in ln V), and the shape and atoms relaxed, in the same magnetic order, the pressure changes by +3.11 and −2.75 GPa, which is a bulk modulus of 146 GPa. Each 1% of volume changes a by 0.16%, b by 0.39% and c by 0.45%.", "The r²SCAN+U gap changes by −2 meV when squeezed and by +2 meV when stretched, so dE/d ln V is 0.09 eV and dE/dP is −0.6 meV per GPa.", "The least direct gap changes by +6 meV when squeezed and by −7 meV when stretched, so its dE/d ln V is −0.33 eV and its dE/dP is 2.3 meV per GPa.", "The integral of the spin density's size, which is 1.50 μB per atom, changes by −0.23% when squeezed and by +0.22% when stretched, so d ln m/d ln V is 0.11.", "A slope of under 1 eV in the volume is within the method's error, so even its sign is unsure.", "The remaining notes are on the crystal's structure and ground state.", "Its opposed Fe moments are equal, as in an antiferromagnet, and it counts as ferrimagnetic only because no symmetry relates their sites."]}, "run_times": {"this_property": ["r²SCAN+U relaxation in a fixed cell, 6 runs (12 atoms, 300 k-points, spin-polarised): from 18 s (2 steps) to 32 s (5 steps) on 16 vCPUs (AMD EPYC), summing to 2.3 min.", "r²SCAN+U single point with band energies, 3 runs (12 atoms, 300 k-points, spin-polarised): from 9 s to 18 s (both of those: bands at 56 k-points) on 16 vCPUs (AMD EPYC), summing to 43 s.", "Together these used 49 vCPU-minutes."]}}